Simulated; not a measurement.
{"material": "amorphous SiO₂/largely crystalline HfO₂ with an oxide layer of 75% Ge and 25% Pa", "family": "dipole layers between amorphous silica and largely crystalline hafnia", "design": {"dopant": "Pa", "codopant": "Ge", "share": 75}, "added_cations_1e14_per_cm2": {"Ge": 5.44, "Pa": 1.81}, "method": "Learned potentials made this structure. NEP89 quenched the two films, and PET-MAD relaxed them, and then, with every mass set to 25 u, melted the middle of the stack at 5000 K, held it at 3200 K for 4.5 ps, cooled it to 1400 K in 9 ps and then to 100 K, and relaxed it. r²SCAN at 500 eV (PAW, Γ point, dipole correction) then relaxed it for up to 12 steps, towards 0.12 eV/Å. Atoms tagged 0 stayed where the potentials put them, and those tagged 2 moved as one body. The undoped stacks' and crystalline oxides' values were calculated beforehand in the DFT code, with the same PAW files. A threshold shift is the vacuum step of a blank, which is the same stack with a layer of HfO₂, less this stack's.", "check_against_measurements": "This method missed its check: for six elements, differences between mean shifts were 0.32 V off, where 0.25 was allowed and predicting no change gives 0.44. That supports a large change's direction, and not its size. The other quantities are unchecked. No measured shift was compared for Ge. No measured shift was compared for Pa.", "limits": "There is no silicon channel, gate metal or fixed charge, and the layer was put at the interface by hand. The potentials have no explicit long-range electrostatics. PET-MAD's energies favour large dipoles more than r²SCAN's do, so it probably exaggerates differences between layers. The slab's free faces can set its gap. The melt's height is fixed by an assumed volume for each oxide, which the added thickness mostly repeats.", "note": "This is one small glass. Its step scatters from glass to glass by 0.6 to 1.2 V, depending on the layer, so only the mean of many is a prediction. A state's shares are as the DFT code divides it among the atoms, and another division would give other shares.", "zero_of_the_shifts": "The blank only adds HfO₂ to HfO₂, which should shift nothing, yet its vacuum step lies 0.26 ± 0.05 V from that of the stack with no layer, for an unknown cause. So the zero of these shifts is unsure by about that much, and those from the blank were mostly more negative than the measured ones. This layer's mean shift is negative from the blank and positive from the stack with no layer, so the calculation doesn't show which way it moves a threshold.", "threshold_shift_of_all_cells_V": {"mean": -0.126, "standard_error": 0.066, "cells": 125, "mean_from_the_stack_with_no_layer": 0.135}, "r2SCAN": {"vacuum_step_hafnia_less_silica_eV": -1.959, "slab_gap_eV": 3.023, "highest_filled_state_shares": {"O": 0.94, "Si": 0.0, "Hf": 0.05, "Ge": 0.0, "Pa": 0.01}, "lowest_empty_state_shares": {"O": 0.15, "Si": 0.0, "Hf": 0.03, "Ge": 0.0, "Pa": 0.82}, "threshold_shift_V": 0.621, "largest_force_left_eV_per_angstrom": 0.115, "dopants": {"Ge": {"effective_coordination_number": 4.1, "oxygen_bond_angstrom": 1.763, "share_of_its_oxygens_on_Si": 0.32, "share_of_its_oxygens_on_Hf": 0.59}, "Pa": {"effective_coordination_number": 5.87, "oxygen_bond_angstrom": 2.216, "share_of_its_oxygens_on_Si": 0.25, "share_of_its_oxygens_on_Hf": 0.83}}, "Si_O_Si_bridges": 43, "oxygens_on_one_Si": 10, "O_O_bonds": 0}, "structure_from_the_learned_potentials": {"cell_angstrom": [10.5, 10.5, 30.0], "elements": "O Si O O O O Si O O O Si O O O Si O O Si O Si O Si O O O Si O Si Si O Si Si O O O O Si O O O O O Si O O O O O Si Si Si Si O O O O O O O O Si O O Si Si Si O O Si O Si O Hf O O O Hf Hf Hf O O O Hf Hf O O O Hf Hf O O Hf O O O O Hf O O Hf Hf Hf O O O O O O Hf O Hf O O O O O Hf O Hf Hf O Hf O Hf O O O O O O Hf O Hf O O O O O Hf Hf O O O O Ge O Ge Pa Ge O O Pa O O O O O O O O O O Ge O Ge O O O Ge", "tags": "1010111101100101101110101000101111011100001000010010101001000001011011002222222111221221121211111221122211222111212121212121212122112212121112111111111111111111111111111", "positions_angstrom": [[6.287, 2.104, 14.208], [9.276, 6.598, 9.087], [1.26, 10.056, 10.451], [2.996, 5.014, 5.37], [8.957, 2.365, 10.507], [7.851, 8.33, 12.393], [9.637, 2.86, 11.881], [10.28, 8.941, 12.492], [1.563, 6.036, 7.101], [8.638, 6.384, 10.538], [2.004, 2.016, 12.209], [9.256, 2.443, 7.654], [2.486, 1.594, 9.094], [7.598, 9.097, 17.408], [8.118, 1.306, 7.543], [8.492, 10.43, 11.15], [3.984, 5.852, 12.237], [5.619, 5.34, 8.641], [3.018, 0.905, 11.509], [2.651, 0.299, 10.036], [10.362, 4.229, 11.426], [3.418, 9.474, 7.624], [4.335, 5.999, 17.544], [8.483, 7.932, 8.568], [4.266, 0.503, 14.773], [4.455, 5.193, 6.072], [5.246, 6.572, 5.71], [1.819, 4.564, 6.437], [5.279, 1.601, 15.363], [4.248, 5.209, 7.73], [2.674, 0.501, 14.475], [1.148, 4.179, 10.429], [9.058, 6.03, 12.977], [8.114, 6.736, 15.649], [0.328, 7.123, 9.033], [6.55, 6.283, 12.164], [8.796, 9.625, 12.545], [1.876, 5.623, 10.58], [0.644, 3.569, 8.941], [4.739, 2.2, 7.787], [10.146, 8.079, 6.659], [4.772, 8.794, 7.048], [8.051, 6.796, 11.993], [6.522, 4.073, 8.121], [7.016, 1.912, 6.509], [3.622, 9.763, 9.226], [6.17, 6.789, 8.168], [6.597, 1.659, 11.517], [5.922, 2.996, 7.03], [5.887, 7.631, 6.795], [7.801, 1.24, 10.503], [8.675, 8.676, 7.143], [0.358, 1.823, 12.278], [8.685, 10.321, 7.191], [2.243, 3.281, 11.243], [0.257, 4.085, 6.334], [2.465, 3.141, 6.958], [8.38, 3.013, 12.916], [2.119, 8.528, 7.477], [7.323, 1.287, 8.958], [10.026, 3.853, 7.787], [3.101, 0.407, 6.891], [5.366, 3.873, 5.77], [5.397, 5.272, 11.773], [0.922, 7.451, 7.54], [6.771, 2.666, 12.781], [5.756, 3.884, 12.489], [9.201, 5.213, 8.188], [2.503, 6.383, 11.885], [5.336, 5.146, 10.175], [3.167, 1.871, 7.639], [7.318, 8.254, 6.305], [9.702, 2.384, 23.101], [8.347, 9.388, 24.561], [3.096, 5.884, 24.571], [8.346, 5.883, 24.563], [9.714, 5.883, 23.094], [7.045, 4.131, 24.2], [9.714, 9.385, 23.092], [9.439, 5.762, 20.97], [2.331, 5.153, 15.77], [7.03, 9.198, 20.308], [1.8, 7.633, 24.201], [7.051, 7.634, 24.192], [3.167, 0.973, 18.364], [8.288, 0.648, 22.611], [5.897, 2.386, 24.629], [0.337, 0.777, 20.275], [7.973, 7.383, 20.504], [3.038, 4.126, 22.62], [2.456, 7.707, 18.567], [1.792, 0.636, 24.208], [9.503, 9.824, 20.924], [4.213, 9.278, 20.954], [4.154, 5.745, 20.819], [0.152, 7.138, 15.17], [9.204, 7.655, 17.022], [0.644, 2.384, 24.63], [5.567, 4.132, 22.816], [3.191, 4.14, 17.184], [2.996, 3.898, 20.493], [4.462, 5.884, 23.098], [0.318, 4.131, 22.818], [5.906, 5.889, 24.621], [4.729, 8.936, 17.579], [1.845, 2.136, 20.486], [3.05, 7.636, 22.617], [5.566, 0.638, 22.816], [4.45, 2.385, 23.108], [1.782, 9.843, 20.466], [3.549, 0.619, 20.299], [1.479, 6.375, 20.751], [5.907, 9.382, 24.622], [4.299, 2.365, 21.024], [5.577, 7.636, 22.804], [7.024, 4.355, 18.75], [7.045, 0.637, 24.2], [6.927, 2.449, 20.468], [4.461, 9.386, 23.1], [0.246, 5.741, 19.29], [3.088, 2.387, 24.589], [2.579, 7.98, 20.548], [8.289, 4.125, 22.612], [8.257, 4.012, 20.468], [0.655, 5.888, 24.625], [1.536, 2.894, 17.034], [3.096, 9.387, 24.572], [10.272, 5.8, 17.322], [0.318, 0.638, 22.817], [3.037, 0.648, 22.622], [5.509, 5.586, 19.311], [2.926, 7.794, 15.666], [1.793, 4.131, 24.207], [8.338, 2.386, 24.58], [2.023, 4.649, 18.863], [0.329, 7.635, 22.808], [4.428, 3.78, 18.892], [8.302, 7.636, 22.607], [7.726, 0.566, 20.586], [9.941, 3.624, 16.855], [9.457, 2.184, 20.995], [0.654, 9.381, 24.624], [4.602, 2.807, 16.278], [9.377, 7.44, 19.07], [1.4, 9.241, 12.016], [8.025, 2.889, 16.887], [6.208, 9.149, 18.552], [6.436, 2.303, 18.194], [9.343, 5.987, 14.658], [2.478, 7.956, 11.537], [1.691, 6.21, 13.278], [8.651, 0.42, 16.126], [8.171, 0.967, 18.675], [6.284, 0.866, 16.434], [9.946, 9.348, 16.389], [5.655, 0.379, 19.227], [6.934, 5.693, 20.833], [9.821, 4.388, 15.058], [2.434, 1.972, 13.767], [6.412, 7.347, 18.972], [9.73, 3.976, 19.034], [2.148, 9.829, 13.5], [1.742, 1.161, 17.37], [1.923, 0.301, 15.886], [3.63, 7.623, 17.273], [10.046, 1.803, 15.847], [8.52, 10.408, 13.93], [0.34, 0.725, 18.306], [1.819, 6.596, 14.978]]}, "structure_after_r2SCAN": {"cell_angstrom": [10.5, 10.5, 30.0], "elements": "O Si O O O O Si O O O Si O O O Si O O Si O Si O Si O O O Si O Si Si O Si Si O O O O Si O O O O O Si O O O O O Si Si Si Si O O O O O O O O Si O O Si Si Si O O Si O Si O Hf O O O Hf Hf Hf O O O Hf Hf O O O Hf Hf O O Hf O O O O Hf O O Hf Hf Hf O O O O O O Hf O Hf O O O O O Hf O Hf Hf O Hf O Hf O O O O O O Hf O Hf O O O O O Hf Hf O O O O Ge O Ge Pa Ge O O Pa O O O O O O O O O O Ge O Ge O O O Ge", "tags": "1010111101100101101110101000101111011100001000010010101001000001011011002222222111221221121211111221122211222111212121212121212122112212121112111111111111111111111111111", "positions_angstrom": [[6.304, 1.925, 14.126], [9.276, 6.598, 9.087], [1.256, 10.002, 10.402], [2.996, 5.014, 5.37], [9.027, 2.169, 10.52], [7.82, 8.181, 12.471], [9.637, 2.758, 11.886], [10.251, 8.749, 12.344], [1.563, 6.036, 7.101], [8.631, 6.356, 10.533], [1.991, 1.924, 12.264], [9.256, 2.443, 7.654], [2.486, 1.594, 9.094], [7.718, 8.656, 17.307], [8.118, 1.306, 7.543], [8.421, 10.258, 11.12], [3.96, 5.731, 12.254], [5.619, 5.34, 8.641], [3.003, 0.852, 11.509], [2.638, 0.287, 10.026], [10.328, 4.135, 11.409], [3.418, 9.474, 7.624], [4.466, 5.566, 17.413], [8.483, 7.932, 8.568], [4.346, 0.214, 14.553], [4.455, 5.193, 6.072], [5.246, 6.572, 5.71], [1.819, 4.564, 6.437], [5.362, 1.253, 15.234], [4.248, 5.209, 7.73], [2.73, 0.264, 14.384], [1.134, 4.091, 10.441], [8.997, 5.832, 12.963], [8.157, 6.221, 15.721], [0.328, 7.123, 9.033], [6.527, 6.153, 12.156], [8.79, 9.463, 12.503], [1.879, 5.52, 10.524], [0.644, 3.569, 8.941], [4.739, 2.2, 7.787], [10.146, 8.079, 6.659], [4.772, 8.794, 7.048], [8.024, 6.668, 12.001], [6.522, 4.073, 8.121], [7.016, 1.912, 6.509], [3.622, 9.763, 9.226], [6.17, 6.789, 8.168], [6.593, 1.55, 11.467], [5.922, 2.996, 7.03], [5.887, 7.631, 6.795], [7.81, 1.114, 10.488], [8.675, 8.676, 7.143], [0.348, 1.746, 12.356], [8.685, 10.321, 7.191], [2.204, 3.21, 11.316], [0.257, 4.085, 6.334], [2.465, 3.141, 6.958], [8.334, 2.952, 12.852], [2.119, 8.528, 7.477], [7.323, 1.287, 8.958], [10.026, 3.853, 7.787], [3.101, 0.407, 6.891], [5.366, 3.873, 5.77], [5.364, 5.164, 11.759], [0.922, 7.451, 7.54], [6.745, 2.555, 12.723], [5.708, 3.756, 12.448], [9.201, 5.213, 8.188], [2.491, 6.245, 11.846], [5.291, 5.108, 10.159], [3.167, 1.871, 7.639], [7.318, 8.254, 6.305], [9.848, 1.885, 22.981], [8.493, 8.888, 24.442], [3.242, 5.384, 24.452], [8.492, 5.384, 24.443], [9.86, 5.383, 22.974], [7.191, 3.632, 24.08], [9.86, 8.886, 22.973], [9.574, 5.268, 20.859], [2.407, 4.756, 15.642], [7.191, 8.72, 20.195], [1.946, 7.134, 24.081], [7.197, 7.135, 24.073], [3.272, 0.547, 18.301], [8.434, 0.148, 22.491], [6.043, 1.886, 24.509], [0.523, 0.282, 20.212], [8.102, 6.898, 20.399], [3.184, 3.627, 22.5], [2.607, 7.236, 18.46], [1.938, 0.136, 24.088], [9.651, 9.342, 20.802], [4.384, 8.767, 20.836], [4.301, 5.276, 20.699], [0.154, 6.728, 15.127], [9.347, 7.22, 16.95], [0.79, 1.885, 24.511], [5.713, 3.632, 22.696], [3.29, 3.752, 17.058], [3.15, 3.403, 20.38], [4.608, 5.385, 22.979], [0.464, 3.632, 22.698], [6.052, 5.39, 24.501], [4.878, 8.476, 17.434], [1.988, 1.672, 20.428], [3.196, 7.137, 22.497], [5.712, 0.139, 22.697], [4.596, 1.886, 22.988], [1.95, 9.342, 20.365], [3.716, 0.12, 20.199], [1.612, 5.904, 20.662], [6.053, 8.883, 24.503], [4.462, 1.876, 20.897], [5.723, 7.136, 22.685], [7.15, 3.872, 18.618], [7.191, 0.137, 24.08], [7.062, 1.967, 20.306], [4.607, 8.886, 22.981], [0.391, 5.274, 19.188], [3.234, 1.888, 24.469], [2.75, 7.471, 20.436], [8.435, 3.626, 22.492], [8.4, 3.527, 20.338], [0.801, 5.388, 24.505], [1.65, 2.499, 16.974], [3.242, 8.888, 24.453], [10.459, 5.359, 17.23], [0.464, 0.139, 22.698], [3.183, 0.148, 22.502], [5.651, 5.115, 19.18], [2.962, 7.402, 15.584], [1.939, 3.632, 24.088], [8.484, 1.886, 24.46], [2.179, 4.2, 18.782], [0.475, 7.135, 22.688], [4.573, 3.321, 18.76], [8.448, 7.137, 22.487], [7.891, 0.084, 20.448], [10.034, 3.188, 16.737], [9.589, 1.688, 20.868], [0.8, 8.882, 24.504], [4.682, 2.394, 16.223], [9.509, 6.961, 18.979], [1.371, 9.097, 11.911], [8.14, 2.375, 16.818], [6.334, 8.675, 18.444], [6.479, 1.864, 18.1], [9.338, 5.58, 14.604], [2.467, 7.816, 11.507], [1.641, 5.973, 13.197], [8.76, 0.019, 16.11], [8.229, 0.486, 18.516], [6.364, 0.487, 16.28], [10.04, 8.945, 16.317], [5.771, -0.108, 19.119], [7.07, 5.198, 20.703], [9.864, 3.982, 14.944], [2.453, 1.789, 13.814], [6.541, 6.878, 18.866], [9.856, 3.518, 18.902], [2.086, 9.679, 13.396], [1.85, 0.767, 17.302], [2.11, -0.071, 15.828], [3.753, 7.188, 17.139], [10.221, 1.358, 15.846], [8.602, 10.239, 13.908], [0.471, 0.286, 18.25], [1.838, 6.216, 14.908]]}, "run_times": ["melt and quench of 2 cells with the learned potential PET-MAD, 64 runs (169 atoms): 3,075 to 6,263 s each on 4 vCPUs (AMD EPYC, Intel Xeon).", "r²SCAN relaxation, 128 runs (169 atoms): 196 to 2,552 s each on 16 vCPUs (AMD EPYC, Intel Xeon).", "HSE06 single point, 4 runs (169 atoms): 433 to 587 s each on 16 vCPUs (AMD EPYC)."]}